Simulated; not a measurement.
{"formula": "VMoRh6", "space_group": "P-6m2", "property": "orbital make-up of the electronic states", "method": {"name": "r²SCAN, with Löwdin's projections of the states", "program": "our DFT code", "known_error": "In our tests on 61 crystals, our DFT code and VASP agreed within 0.05 eV on a centre and 1 point on a share nine times in ten, but another choice of orbitals often changes a share by 10 to 60% of itself, and typically moves a centre by 0.1 eV, or by 0.3 for an early metal's d and 0.7 for a metal's p."}, "notes": ["Our DFT code projects the states on free atoms' orbitals, made orthogonal by Löwdin's method, and our own script averages over energy, so counts and shares are approximate.", "A shell's centre is the mean energy of the middle 80% of its filled states, over all its element's atoms, and its marks are the means around their 10% and 90% points. Its count includes its share of the bonds, so a formally empty shell has one too.", "Energies are from the Fermi level, and states are counted down to −12 eV, or −17 for V 3d and Mo 4d. A shell may have gaps between its marks, so its centre is a mean and needn't be a level. Weight in a distant band can pull a mark far out, and the centre too.", "Densities of states are of both spins, and are converged to about 5%, except beside narrow peaks and in dips. Those at the Fermi level are averaged over about 0.1 eV, so beside a steep edge they take in its tail.", "The rest of the states lies in shells that aren't named, such as most elements' outer s, or in no orbital, as between the atoms. Most metals' empty p shells aren't projected on, so their neighbours' counts and shares take in part of that weight."], "values": {"filled_shells": {"V 3d": {"electrons_per_atom": 3.7, "centre_eV": -2.29, "lower_mark_eV": -5.1, "upper_mark_eV": -0.6}, "Mo 4d": {"electrons_per_atom": 5.1, "centre_eV": -3.35, "lower_mark_eV": -5.8, "upper_mark_eV": -0.8}, "Rh 4d": {"electrons_per_atom": 8.2, "centre_eV": -3.33, "lower_mark_eV": -5.6, "upper_mark_eV": -1.1}}, "states_at_the_fermi_level_per_eV_per_atom": 0.62, "mean_states_per_eV_per_atom_in_ranges_from_the_fermi_level": {"−1.5 to 0 eV": 0.95, "−0.3 to 0 eV": 0.58, "0 to 0.3 eV": 0.79, "0 to 1.5 eV": 1.21}, "shares_at_the_fermi_level_percent": {"Rh 4d": 74, "V 3d": 10, "Mo 4d": 9, "the rest": 7}, "states_at_the_fermi_level_per_eV_per_atom_of_its_element": {"V 3d": 0.48, "Mo 4d": 0.43, "Rh 4d": 0.61}}, "structure": {"cell": {"a": 5.425, "c": 4.306}, "sites": [["V", "1a", 0, 0, 0], ["Mo", "1d", "1/3", "2/3", 0.5], ["Rh", "3j", 0.5001, 0.4999, 0], ["Rh", "3k", 0.8342, 0.1658, 0.5]], "relaxed_in": "r²SCAN", "starting_structure": "a calculated one from the Open Quantum Materials Database"}, "ground_state": {"method": "r²SCAN", "program": "our DFT code", "energy_above_hull_meV_per_atom": 0, "magnetic_order": "none"}, "notes_on_the_results": {"notes": ["Within 1.5 eV of the Fermi level the density of states, per eV and atom and averaged over about 0.1 eV, is highest (1.59) at +1.30 eV. Within 1.5 eV of the Fermi level it is lowest (0.56) at −0.25 eV."]}, "run_times": {"this_property": ["Our DFT code, r²SCAN single point with density of states (8 atoms, 8×8×8 k-mesh, 2,940-point k-mesh for the density of states): 72 s on 4 vCPUs (AMD EPYC)."]}}